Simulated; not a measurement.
{"material": "amorphous Y₀.₆Mg₀.₄O₁.₃ on 4H-SiC", "family": "amorphous insulators on GaN and silicon carbide", "design": {"channel": "4H-SiC", "host": "Y", "guest": "Mg", "share": 0.4, "nitrogen": 0}, "what": "one cell of amorphous Y₀.₆Mg₀.₄O₁.₃", "formula": "Mg19Y28O61", "method": "Quenched from the melt with the learned potential PET-MAD, which also gave the vibrations, and relaxed with its cell in r²SCAN (our DFT code). The gap with vibrations is from one snapshot, so its difference from the gap at rest is noisy. A gap is at Γ. It passes over one filled level for every 20 anions, and up to as many empty ones that are spread over fewer than ten atoms. The optical permittivity is from r²SCAN in VASP.", "check_against_measurements": {"summary": "Barriers for holes were compared with 18 photoemission values from three groups, mostly of simple oxides on GaN. A change of insulator within one group's values was 0.63 eV off, against 1.03 eV for predicting no change, but among the metal oxides alone it was hardly better than predicting no change. Barriers for electrons failed the same check (1.6 eV off, no better than no change), and oxynitrides, the interface's own dipole and the other properties are unchecked.", "properties": {"barrier for holes": {"bar": "missed, with an error in a change of 0.63 eV, where 0.5 was allowed and predicting no change gives 1.03", "least_change_taken_as_resolved": "0.65 eV"}}, "failed": {"barrier for electrons": "an error in a change of 1.63 eV, against a bar of 0.50 and 1.60 for predicting no change"}}, "known_limit": "Against 12 measured cases on GaN and SiC, ten of this method's conduction edges were within about 0.8 eV, as often high as low. MgO's was about 3 eV too low, and that of an oxide of Al and Ti 1.5 eV too high. So a change in the barrier for electrons between insulators was no better than predicting none.", "caveats": ["By our own rule, a cell is partly crystallised if its cations' strongest Bragg peak is over half a perfect crystal's. Glassy ones have 0.15 to 0.4 of it, and some lie between.", "The hybrid's gaps of these glasses can miss those of real films by about 2 eV either way. Silica's is 9.9 eV against a measured 8.9 (Afanas'ev and Stesmans, 2000), and MgO's barriers on GaN are 2.3 eV for holes and 0.1 for electrons, against a measured 1.2 and 2.8 (Supardan and colleagues, 2019)."], "quench_ps": 14.1, "partly_crystallised": false, "density_g_cm3": 4.44, "optical_permittivity_zz": 3.537, "gap_ev": {"r2scan": 3.916, "hse06": 4.889, "dielectric_dependent_pbe0": 5.917, "dielectric_dependent_pbe0_with_vibrations": 5.591}, "cations": {"Mg": {"anions_around": 4.789, "median_bond_angstrom": 2.052}, "Y": {"anions_around": 6.536, "median_bond_angstrom": 2.294}}, "largest_force_left_ev_angstrom": 0.042, "structure_from_learned_potential": {"lattice_angstrom": [[11.419, 0.0, 0.0], [0.0, 11.419, 0.0], [0.0, 0.0, 11.419]], "sites_fractional": [["Y", 0.2101, 0.9403, 0.4516], ["Mg", 0.5345, 0.1687, 0.096], ["Y", 0.9836, 0.8865, 0.2496], ["O", 0.6309, 0.9413, 0.4078], ["Mg", 0.2155, 0.4565, 0.4615], ["O", 0.8537, 0.5365, 0.4277], ["Mg", 0.502, 0.6679, 0.1006], ["Y", 0.6901, 0.9953, 0.2347], ["O", 0.8684, 0.7413, 0.1453], ["O", 0.6001, 0.8268, 0.163], ["O", 0.3802, 0.786, 0.0061], ["Y", 0.364, 0.8579, 0.8314], ["O", 0.4016, 0.9804, 0.4933], ["O", 0.7169, 0.6443, 0.6887], ["O", 0.0178, 0.7171, 0.6538], ["O", 0.3949, 0.6879, 0.7312], ["Y", 0.7652, 0.5422, 0.8523], ["Y", 0.2406, 0.9073, 0.0869], ["Mg", 0.5095, 0.9174, 0.0348], ["Y", 0.6996, 0.5113, 0.548], ["Mg", 0.8597, 0.0768, 0.7121], ["Mg", 0.3246, 0.4278, 0.1684], ["O", 0.5385, 0.4837, 0.7979], ["O", 0.1914, 0.1067, 0.5905], ["Y", 0.9828, 0.6816, 0.4725], ["O", 0.1049, 0.7959, 0.3836], ["O", 0.1581, 0.7124, 0.8936], ["Mg", 0.4017, 0.8262, 0.5845], ["Y", 0.4662, 0.615, 0.3835], ["O", 0.2148, 0.2874, 0.1536], ["O", 0.5078, 0.4814, 0.5199], ["O", 0.8698, 0.157, 0.5701], ["O", 0.2385, 0.4674, 0.8677], ["O", 0.4586, 0.3071, 0.1876], ["O", 0.7274, 0.3689, 0.9374], ["Y", 0.2079, 0.6634, 0.2734], ["O", 0.0726, 0.0454, 0.3584], ["Y", 0.0292, 0.1775, 0.4869], ["O", 0.6582, 0.6212, 0.999], ["Y", 0.7582, 0.6266, 0.2702], ["Y", 0.6114, 0.9925, 0.7502], ["O", 0.3489, 0.7557, 0.4425], ["O", 0.8657, 0.0391, 0.198], ["O", 0.9613, 0.2318, 0.0378], ["O", 0.8779, 0.9564, 0.9444], ["Y", 0.0552, 0.0769, 0.9424], ["Y", 0.6107, 0.2981, 0.7928], ["O", 0.8697, 0.7048, 0.8968], ["O", 0.2457, 0.8607, 0.6615], ["O", 0.419, 0.0437, 0.7782], ["O", 0.8565, 0.797, 0.3872], ["Mg", 0.4217, 0.499, 0.6675], ["Y", 0.3259, 0.1517, 0.236], ["O", 0.3774, 0.3159, 0.7093], ["O", 0.0118, 0.0157, 0.7581], ["O", 0.6389, 0.0258, 0.0443], ["O", 0.5829, 0.1463, 0.602], ["O", 0.3892, 0.0544, 0.061], ["O", 0.098, 0.0283, 0.1184], ["O", 0.9495, 0.2742, 0.3239], ["Y", 0.1951, 0.6691, 0.712], ["Mg", 0.568, 0.7053, 0.7606], ["Y", 0.7452, 0.8045, 0.0085], ["O", 0.3318, 0.4792, 0.3358], ["Mg", 0.5364, 0.0805, 0.4401], ["Y", 0.382, 0.1481, 0.61], ["Mg", 0.7276, 0.2396, 0.5593], ["O", 0.2184, 0.9773, 0.8961], ["O", 0.3897, 0.2107, 0.4229], ["O", 0.7312, 0.1364, 0.8139], ["O", 0.6818, 0.3156, 0.4144], ["O", 0.4815, 0.264, 0.9442], ["O", 0.7366, 0.3743, 0.6715], ["Mg", 0.4061, 0.4159, 0.8959], ["Y", 0.6036, 0.4243, 0.0865], ["Mg", 0.8605, 0.3768, 0.0474], ["Y", 0.7127, 0.8219, 0.5261], ["O", 0.5756, 0.5436, 0.2379], ["O", 0.5568, 0.8411, 0.6437], ["O", 0.1788, 0.5421, 0.1065], ["Y", 0.4539, 0.8771, 0.3157], ["O", 0.1781, 0.2241, 0.8749], ["O", 0.7931, 0.455, 0.182], ["O", 0.643, 0.6715, 0.4306], ["O", 0.9627, 0.4805, 0.9619], ["O", 0.6963, 0.2366, 0.1422], ["Mg", 0.3451, 0.1399, 0.9114], ["Mg", 0.7837, 0.3076, 0.2772], ["Mg", 0.0056, 0.1494, 0.2103], ["Y", 0.1229, 0.3691, 0.0073], ["O", 0.0946, 0.3524, 0.5313], ["O", 0.0953, 0.5508, 0.384], ["O", 0.5168, 0.0774, 0.2637], ["O", 0.5731, 0.8487, 0.8811], ["O", 0.7883, 0.9208, 0.6816], ["O", 0.2535, 0.5115, 0.6182], ["Mg", 0.2811, 0.614, 0.9798], ["Mg", 0.174, 0.003, 0.7248], ["O", 0.2906, 0.9589, 0.2717], ["O", 0.1142, 0.7762, 0.1472], ["Mg", 0.9827, 0.4234, 0.3994], ["Y", 0.5001, 0.3502, 0.3702], ["Y", 0.0161, 0.6567, 0.0236], ["Y", 0.93, 0.8379, 0.7763], ["Y", 0.7874, 0.1275, 0.0008], ["Y", 0.1928, 0.35, 0.7152], ["O", 0.4188, 0.5154, 0.0399], ["O", 0.3894, 0.7135, 0.2267]]}, "structure_after_r2scan": {"lattice_angstrom": [[11.458, 0.042, -0.279], [0.042, 11.219, -0.035], [-0.279, -0.035, 11.432]], "sites_fractional": [["Y", 0.2162, 0.9432, 0.446], ["Mg", 0.5428, 0.152, 0.1165], ["Y", 0.9953, 0.9002, 0.2278], ["O", 0.6327, 0.9382, 0.4298], ["Mg", 0.207, 0.4586, 0.453], ["O", 0.8491, 0.5514, 0.4278], ["Mg", 0.4968, 0.6603, 0.1003], ["Y", 0.7145, 0.9599, 0.263], ["O", 0.8714, 0.7469, 0.1463], ["O", 0.6045, 0.805, 0.1762], ["O", 0.3785, 0.7783, 0.9989], ["Y", 0.3682, 0.8641, 0.828], ["O", 0.4036, 0.9801, 0.4985], ["O", 0.7113, 0.6414, 0.6841], ["O", 0.015, 0.7216, 0.6416], ["O", 0.3871, 0.6904, 0.7278], ["Y", 0.7626, 0.5336, 0.8472], ["Y", 0.249, 0.9035, 0.0825], ["Mg", 0.5159, 0.9082, 0.0445], ["Y", 0.7016, 0.5084, 0.542], ["Mg", 0.8581, 0.074, 0.7161], ["Mg", 0.3188, 0.4247, 0.1642], ["O", 0.5394, 0.4944, 0.7974], ["O", 0.1923, 0.1382, 0.6065], ["Y", 0.9766, 0.7, 0.4574], ["O", 0.101, 0.8081, 0.3716], ["O", 0.1336, 0.7183, 0.8856], ["Mg", 0.397, 0.8191, 0.5863], ["Y", 0.4611, 0.6105, 0.3809], ["O", 0.2015, 0.2842, 0.1525], ["O", 0.5095, 0.4768, 0.5174], ["O", 0.8682, 0.1514, 0.5709], ["O", 0.2292, 0.4796, 0.8528], ["O", 0.4483, 0.2944, 0.1854], ["O", 0.7245, 0.3673, 0.9386], ["Y", 0.2072, 0.6678, 0.2727], ["O", 0.0953, 0.0669, 0.354], ["Y", 0.0224, 0.1835, 0.4847], ["O", 0.658, 0.6164, 0.0106], ["Y", 0.7433, 0.6302, 0.2597], ["Y", 0.6148, 0.9872, 0.7523], ["O", 0.3425, 0.7526, 0.439], ["O", 0.87, 0.0505, 0.2052], ["O", 0.963, 0.2339, 0.0389], ["O", 0.8964, 0.9536, 0.9566], ["Y", 0.0592, 0.0813, 0.9422], ["Y", 0.6088, 0.2922, 0.7939], ["O", 0.8612, 0.7032, 0.8944], ["O", 0.2428, 0.8698, 0.6565], ["O", 0.4262, 0.0502, 0.7796], ["O", 0.8412, 0.8202, 0.3763], ["Mg", 0.4218, 0.4941, 0.6589], ["Y", 0.321, 0.1496, 0.2353], ["O", 0.3817, 0.3206, 0.7138], ["O", 0.0136, 0.0173, 0.7601], ["O", 0.6562, 0.002, 0.0645], ["O", 0.5864, 0.1516, 0.6105], ["O", 0.3996, 0.048, 0.062], ["O", 0.1084, 0.0314, 0.119], ["O", 0.9479, 0.2792, 0.3233], ["Y", 0.1903, 0.6629, 0.71], ["Mg", 0.5613, 0.691, 0.7622], ["Y", 0.7433, 0.8018, 0.0057], ["O", 0.3237, 0.4769, 0.3318], ["Mg", 0.54, 0.0807, 0.4456], ["Y", 0.3865, 0.1515, 0.6098], ["Mg", 0.7292, 0.2413, 0.5661], ["O", 0.2258, 0.9833, 0.8956], ["O", 0.3967, 0.2077, 0.4202], ["O", 0.7335, 0.1303, 0.8248], ["O", 0.6875, 0.3195, 0.4185], ["O", 0.4855, 0.2704, 0.9444], ["O", 0.7369, 0.3776, 0.6804], ["Mg", 0.4009, 0.4203, 0.8839], ["Y", 0.5953, 0.4145, 0.0764], ["Mg", 0.8584, 0.3792, 0.0524], ["Y", 0.7133, 0.8096, 0.5428], ["O", 0.5678, 0.5238, 0.2412], ["O", 0.5546, 0.8334, 0.6476], ["O", 0.1753, 0.5418, 0.0994], ["Y", 0.462, 0.874, 0.3232], ["O", 0.1797, 0.2304, 0.8726], ["O", 0.8009, 0.4581, 0.1891], ["O", 0.6355, 0.6728, 0.4256], ["O", 0.9541, 0.4787, 0.9582], ["O", 0.6921, 0.2423, 0.1411], ["Mg", 0.3532, 0.1424, 0.9144], ["Mg", 0.7816, 0.3063, 0.2786], ["Mg", 0.0219, 0.1678, 0.2077], ["Y", 0.1174, 0.3732, 0.9967], ["O", 0.0833, 0.3618, 0.5263], ["O", 0.088, 0.5607, 0.375], ["O", 0.5316, 0.0628, 0.2704], ["O", 0.5716, 0.846, 0.8855], ["O", 0.7904, 0.9135, 0.6957], ["O", 0.2539, 0.5094, 0.6093], ["Mg", 0.2721, 0.617, 0.9761], ["Mg", 0.1735, 0.0146, 0.7241], ["O", 0.2978, 0.9541, 0.2694], ["O", 0.119, 0.7784, 0.1375], ["Mg", 0.973, 0.436, 0.3909], ["Y", 0.5047, 0.3483, 0.3625], ["Y", 0.0086, 0.6566, 0.0247], ["Y", 0.9462, 0.8317, 0.7862], ["Y", 0.7921, 0.1179, 0.0191], ["Y", 0.1914, 0.3441, 0.7035], ["O", 0.4101, 0.5106, 0.0352], ["O", 0.3874, 0.7123, 0.2226]]}, "run_times": ["r²SCAN and HSE06 on the channel's crystal in our DFT code (8 atoms): 8 s on 16 vCPUs (Intel Xeon).", "melt, quench and vibrations of the glass with PET-MAD, 6 runs (108 atoms): 1,832 to 1,926 s each on 4 vCPUs (AMD EPYC).", "r²SCAN relaxation of the glass in our DFT code, 6 runs (108 atoms): 109 to 269 s each on 16 vCPUs (AMD EPYC, Intel Xeon).", "levels of the glass in our DFT code, once with HSE06 and twice with dielectric-dependent PBE0, 6 runs (108 atoms): 342 to 834 s each on 16 vCPUs (AMD EPYC, Intel Xeon).", "melt and quench of the insulator on the channel with PET-MAD, 10 runs (279 atoms): 917 to 1,557 s each on 16 vCPUs (AMD EPYC, Intel Xeon).", "r²SCAN relaxation of the stack in our DFT code, 10 runs (375 atoms): 253 to 888 s each on 16 vCPUs (AMD EPYC, Intel Xeon)."]}